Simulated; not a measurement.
{"formula": "V2(PO4)3", "space_group": "P-1", "property": "relaxed structure and formation energy", "method": {"name": "r²SCAN+U (U = 1 eV on V)", "program": "dft", "known_error": "On oxides and halides with a U in our tests, it missed measured formation enthalpies by 0.03 eV per atom and volumes by 1% on average. Its competing phases and elements may have used any of our builds. Put on one zero, their energies agreed within 0.13 meV per atom in nine of ten, but about one magnetic run in fifty ended in another state."}, "notes": ["The hull is built from a list of measured and predicted phases of these elements, in the same method. Most of those were relaxed by a learned potential and then loosely by DFT, which in a few left the potential's cell as it was.", "The energies of the metals with a U, and of O₂, F₂ and Cl₂, each have a shift that is fitted to measured formation enthalpies.", "A label such as V1 counts that element's sites, in the structure's order.", "The formation energy is relative to V's fitted energy, black P (measured enthalpies usually start from red P or else from white P, which lies higher) and O₂'s fitted energy.", "The relaxed crystal is itself among the listed phases, one from the Materials Project.", "In our tests on six oxides and oxyhalides of Ti or V with one d electron, the gap in r²SCAN with a U was 0.1 to 0.7 eV too narrow in three, but about 0.8 too wide in the three whose measured gaps are only 0.1 to 0.2 eV.", "r²SCAN+U can choose the wrong magnetic order, or give one to a crystal that really has none.", "A U can give moments to a compound with one d electron that really has none, as it does the metal SrVO₃, and VO₂, whose ions really pair.", "With a U, an order of the d orbitals can distort a crystal far more than it really does."], "caution": "Some of these results are doubtful; see the notes after them.", "values": {"formation_energy_eV_per_atom": -2.41, "energy_above_hull_meV_per_atom": 25, "band_gap_eV": 0.75, "gap_is_direct": false, "least_direct_gap_eV": 0.77, "density_g_per_cm3": 2.99, "volume_Å3_per_atom": 12.62, "magnetic_order": "ferromagnetic", "kind_of_order_is_decided_in_this_method": false, "net_moment_μB_per_formula_unit": 1.0, "dimensions_of_bonding": 3, "is_polar": false, "nearest_neighbours_Å": {"P–O": 1.51, "V–O": 1.81}, "neighbours": {"V1": "6 O at 1.81 to 1.90 Å [VO₆ octahedron]", "V2": "6 O at 1.84 to 1.95 Å [VO₆ octahedron]", "P1, P2 and P3": "4 O at 1.51 to 1.56 Å", "O1, O2, O3, O4, O5, O6, O7, O8, O9, O10, O11 and O12": "1 P at 1.51 to 1.56 Å and 1 V at 1.81 to 1.95 Å (P–O–V 138 to 161°)"}, "lowest_mixture_of_other_formulas": [{"formula": "VP2O7", "space_group": "P-1", "share_of_atoms": 0.588, "formation_energy_eV_per_atom": -2.462, "structure_is_from": "Alexandria"}, {"formula": "VO(PO4)", "space_group": "P4/n", "share_of_atoms": 0.412, "formation_energy_eV_per_atom": -2.397, "structure_is_from": "the Materials Project"}], "energy_above_that_mixture_meV_per_atom": 25}, "measured": ["Measured on V2P3O12 (P21/c): volume 12.20 Å³/atom (diffraction)."], "structure": {"cell": {"a": 8.287, "b": 8.318, "c": 8.599, "alpha": 61.4, "beta": 61.51, "gamma": 60.28}, "sites": [["V", "2i", 0.1398, 0.1332, 0.0838], ["V", "2i", 0.3541, 0.3627, 0.4271], ["P", "2i", 0.0234, 0.4673, 0.2538], ["P", "2i", 0.2489, 0.9701, 0.751], ["P", "2i", 0.4684, 0.7507, 0.2512], ["O", "2i", 0.0087, 0.3636, 0.9224], ["O", "2i", 0.0917, 0.9044, 0.7712], ["O", "2i", 0.0993, 0.2742, 0.2169], ["O", "2i", 0.162, 0.5298, 0.5808], ["O", "2i", 0.1869, 0.4676, 0.2921], ["O", "2i", 0.1931, 0.9919, 0.9403], ["O", "2i", 0.2318, 0.1651, 0.5984], ["O", "2i", 0.2684, 0.9108, 0.235], ["O", "2i", 0.3735, 0.1846, 0.925], ["O", "2i", 0.4476, 0.8127, 0.7163], ["O", "2i", 0.4763, 0.5586, 0.2648], ["O", "2i", 0.488, 0.7434, 0.423]], "relaxed_in": "r²SCAN+U (U = 1 eV on V)", "before_relaxation": {"source": "a calculated one from the Materials Project", "space_group": "R-3c", "cell": {"a": 8.592, "c": 20.751}, "sites": [["V", "12c", 0, 0, 0.1364], ["P", "18e", 0.2857, 0, 0.25], ["O", "36f", 0.0087, 0.1888, 0.1892], ["O", "36f", 0.0239, 0.1908, 0.9165]]}}, "notes_on_the_results": {"notes": ["DFT reaches this structure both by itself and after a learned potential has taken the relaxation's first steps. No distortion of lower symmetry was looked for, except any that an order of spins or orbitals brings, so the crystal may be unstable against one.", "Opposed spins lay about as low or lower in the rougher runs, and that order may not have been relaxed in the structure by which parallel spins then gained, so the kind of order isn't decided.", "The crystal's relaxation began in space group R-3c with 34 atoms in the primitive cell, and didn't keep that symmetry.", "Through its 6 O, each V shares corners with 6 P. Through its 4 O, each P shares corners with 4 V.", "Another structure of this formula, one from the Materials Project in space group P2_1/c, lies 1 meV per atom above the crystal, which counts as a tie, and its volume is about 5% smaller.", "Occupations of the d shells' natural orbitals, out of 1 for each spin, with U = 1 eV on V: V2, majority 0.97, 0.32, 0.27, 0.23, 0.22 and minority 0.29, 0.26, 0.18, 0.17, 0.11; V1, majority 0.34 × 2, 0.30, 0.29, 0.28 and minority 0.34, 0.33, 0.28, 0.27 × 2.", "The electrons with a U may settle in several states, and this is the lowest that a search found in this cell. The orbitals with a U have less symmetry than the starting structure, and the atoms were free to follow.", "The band gap is indirect, from the zone-boundary point k = (0.5, 0.5, 0) to a point near k = (0.22, 0.3, −0.04). At their nearest, the two edges' k-points lie 0.24 Å⁻¹ apart. Both edges of the gap belong to the majority spin. The least direct gap within one spin lies at the zone-boundary point k = (0, 0, 0.5). Here k is in the reciprocal axes of the conventional cell."]}, "run_times": {"relaxation_and_ground_state": ["The learned potential PET-OMat, first guess at the structure, which DFT may not use (34 atoms): 13 s on 4 vCPUs (Intel Xeon).", "r²SCAN+U single point, 5 runs (34 atoms): from 17 s to 18 s (both of those: 3×3×3 k-mesh, spin-polarised) on 4 vCPUs (AMD EPYC), summing to 87 s.", "r²SCAN+U single point, 35 runs: from 6 s (34 atoms, 50 k-points, light settings) to 3.7 min (68 atoms, 32 k-points, spin-polarised, light settings) on 16 vCPUs, summing to 29 min.", "r²SCAN+U search for the lowest filling of the orbitals, 3 runs (34 atoms, 9 k-points, spin-polarised, light settings): 3.4 to 16 min each on 4 vCPUs (AMD EPYC), summing to 29 min.", "r²SCAN+U search for the lowest filling of the orbitals (68 atoms, 4 k-points, spin-polarised, light settings): 39 s on 16 vCPUs (AMD EPYC).", "r²SCAN+U relaxation, 9 runs: from 12 s (34 atoms, 98 k-points, 2 steps) to 7.4 min (68 atoms, 24 k-points, spin-polarised, 17 steps) on 16 vCPUs, summing to 18 min.", "r²SCAN+U single point, 3 runs (spin-polarised, light settings): from 50 s (68 atoms, 32 k-points) to 2.4 min (34 atoms, 4×4×4 k-mesh) on 16 vCPUs (AMD EPYC), summing to 4.2 min.", "r²SCAN+U single point with band energies, 2 runs (34 atoms, 5×5×5 k-mesh, spin-polarised): 55 s (bands at 230 k-points) and 68 s (bands at 113 k-points) on 16 vCPUs (AMD EPYC).", "Together these used 17 vCPU-hours."]}}